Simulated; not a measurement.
{"formula": "Zr6CoZn", "space_group": "I4/mmm", "property": "orbital make-up of the electronic states", "method": {"name": "r²SCAN, with Löwdin's projections of the states", "program": "our DFT code", "known_error": "In our tests on 61 crystals, our DFT code and VASP agreed within 0.05 eV on a centre and 1 point on a share nine times in ten, but another choice of orbitals often changes a share by 10 to 60% of itself, and typically moves a centre by 0.1 eV, or by 0.3 for an early metal's d and 0.7 for a metal's p."}, "notes": ["Our DFT code projects the states on free atoms' orbitals, made orthogonal by Löwdin's method, and our own script averages over energy, so counts and shares are approximate.", "A shell's centre is the mean energy of the middle 80% of its filled states, over all its element's atoms, and its marks are the means around their 10% and 90% points. Its count includes its share of the bonds, so a formally empty shell has one too.", "In our tests against measurement (in arXiv:1505.05245 and arXiv:2007.11150), r²SCAN put the d states of Zn and Cd 1.6 to 3.2 eV too high.", "Energies are from the Fermi level, and states are counted down to −12 eV, or −17 for Zr 4d and Zn 3d. A shell may have gaps between its marks, so its centre is a mean and needn't be a level. Weight in a distant band can pull a mark far out, and the centre too.", "Densities of states are of both spins, and are converged to about 5%, except beside narrow peaks and in dips. Those at the Fermi level are averaged over about 0.1 eV, so beside a steep edge they take in its tail.", "The rest of the states lies in shells that aren't named, such as most elements' outer s, or in no orbital, as between the atoms. Most metals' empty p shells aren't projected on, so their neighbours' counts and shares take in part of that weight.", "The remaining notes are on the crystal's structure and ground state.", "r²SCAN puts the magnetic metals Cr, Fe and Co too low in energy beside many of their compounds, so one that has been made can seem unstable, most of all where that element is among its competing phases.", "r²SCAN can give a metal moments that are too large, or that the real one lacks, and can choose the wrong order."], "caution": "The crystal's structure or ground state is in some doubt; see the notes after the results.", "values": {"filled_shells": {"Zr 4d": {"electrons_per_atom": 3.2, "centre_eV": -1.55, "lower_mark_eV": -3.3, "upper_mark_eV": -0.4}, "Co 3d": {"electrons_per_atom": 7.7, "centre_eV": -2.39, "lower_mark_eV": -3.6, "upper_mark_eV": -1.2}, "Zn 3d": {"electrons_per_atom": 9.9, "centre_eV": -7.48, "lower_mark_eV": -7.5, "upper_mark_eV": -7.4}}, "states_at_the_fermi_level_per_eV_per_atom": 0.81, "mean_states_per_eV_per_atom_in_ranges_from_the_fermi_level": {"−1.5 to 0 eV": 1.07, "−0.3 to 0 eV": 0.75, "0 to 0.3 eV": 1.01, "0 to 1.5 eV": 1.05}, "shares_at_the_fermi_level_percent": {"Zr 4d": 77, "Co 3d": 4, "the rest": 19}, "states_at_the_fermi_level_per_eV_per_atom_of_its_element": {"Zr 4d": 0.83, "Co 3d": 0.28, "Zn 3d": 0.017}}, "structure": {"cell": {"a": 4.581, "c": 15.573}, "sites": [["Zr", "4e", 0, 0, 0.25], ["Zr", "8g", 0, 0.5, 0.1086], ["Co", "2a", 0, 0, 0], ["Zn", "2b", 0, 0, 0.5]], "relaxed_in": "r²SCAN", "starting_structure": "a calculated one from the Alexandria database"}, "ground_state": {"method": "r²SCAN", "program": "our DFT code", "energy_above_hull_meV_per_atom": 43, "magnetic_order": "ferromagnetic", "kind_of_order_is_decided_in_this_method": false}, "notes_on_the_results": {"notes": ["Within 1.5 eV of the Fermi level the density of states, per eV and atom and averaged over about 0.1 eV, is highest (1.91) at the upper end of that range. Within 1.5 eV of the Fermi level it is lowest (0.75) at −0.15 eV.", "The remaining notes are on the crystal's structure and ground state.", "The magnetic order is undecided, since the lowest states are too close to rank with confidence."]}, "run_times": {"this_property": ["Our DFT code, r²SCAN single point with density of states (8 atoms, 8×8×8 k-mesh, 15×15×15 k-mesh for the density of states, spin-polarised): 25 s on 16 vCPUs (AMD EPYC)."]}}